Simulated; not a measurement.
{"formula": "CsRb2Pb2F7", "space_group": "C2/m", "property": "spin–orbit splittings at the band edges", "method": {"name": "r²SCAN with spin–orbit coupling", "program": "dft", "known_error": "In our tests on 11 semiconductors with no atom heavier than tellurium, r²SCAN's split-off energies were typically 5% under the measured ones (in Carrier and Wei, arXiv:cond-mat/0403409), while its gaps are usually too narrow, and its spin splittings have had only one test against measurement (Sakano et al., arXiv:1205.3005)."}, "notes": ["The bands, and so the gap, were made self-consistent with spin–orbit coupling, with no atom moved.", "The crystal has an inversion, which with time reversal keeps every level twofold, so no band's spins are split.", "Coordinates of k are in the reciprocal axes of the conventional cell.", "The remaining notes are on the crystal's structure and ground state.", "Without spin–orbit coupling, the gap in r²SCAN of a halide of Tl or Pb is typically about 10% too narrow.", "With spin–orbit coupling a gap in r²SCAN is usually too narrow, so it needn't be nearer the real one than the gap without."], "values": {"r²SCAN_gap_without_the_coupling_eV": 3.9, "r²SCAN_gap_with_the_coupling_eV": 3.17, "valence_top_at": "zone-boundary point k = (0, 1, 0)", "conduction_bottom_at": "zone-boundary point k = (0, 1, 0)", "valence_spin_splitting_meV": 0, "valence_spin_splitting_coefficient_α_eV_Å": 0, "conduction_spin_splitting_meV": 0, "conduction_spin_splitting_coefficient_α_eV_Å": 0}, "structure": {"cell": {"a": 6.64, "b": 6.993, "c": 12.187, "beta": 104.79}, "sites": [["Cs", "2a", 0, 0, 0], ["Rb", "4i", 0.1518, 0, 0.3694], ["Pb", "4i", 0.4172, 0, 0.7935], ["F", "2b", 0, 0.5, 0], ["F", "4i", 0.2577, 0, 0.5959], ["F", "8j", 0.1555, 0.2153, 0.8002]], "relaxed_in": "r²SCAN", "starting_structure": "a calculated one from the Alexandria database"}, "ground_state": {"method": "r²SCAN", "program": "dft", "energy_above_hull_meV_per_atom": 36, "magnetic_order": "none"}, "notes_on_the_results": {"notes": ["Without the coupling, neither edge is a threefold level that lies clear of the other bands, so no split-off energy is given."]}, "run_times": {"this_property": ["r²SCAN+SOC single point with band energies (12 atoms, 48 k-points, with a search for the band edges over many further k-points): 16 s on 16 vCPUs (Intel Xeon)."]}}